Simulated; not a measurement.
{"step": "MoH2Cp2* → MoH2(Cp)* + (Cp)*", "covered_by": "(Cp)*, 5 in the cell, or 3.0 a nm²", "abbreviations": {"Cp": "cyclopentadienyl, C5H5"}, "face": "tetragonal MoSi₂(112)", "about": "Part of a network of reactions for the thermal atomic layer deposition of MoSi2 on itself. The slab was cut from the crystal at rev-vdW-DF2's lattice (a = 3.215, c = 7.867 Å), and is 8.3 Å thick, with its lowest 57% of atoms held and Si outermost. In rev-vdW-DF2 it had the lowest surface energy of 19 endings of 9 low-index faces that aren't polar, each in its smallest cell, at chemical potentials midway between those of the film's equilibria with its two neighbouring solids. In rev-vdW-DF2's tests of this slab with Cl, CO and an adatom, a finer k-mesh than the energies' moved an energy of adsorption by up to 0.02 eV (1.8%), a wider cell (where the site was the same) by 0.03 eV (2.3%), and more held layers by 0.09 eV (7.4%), where the percentages are of those energies' mean size. Its outer atoms shift off their symmetric places, in patterns that lie within 0.02 eV a cell of one another. The film is taken to be this form of the crystal, though it may grow in another, or be amorphous.", "method": "Plane-wave PAW DFT in our DFT code. rev-vdW-DF2 made the structures and vibrations, from starts that learned potentials proposed, and r²SCAN+rVV10, optB88-vdW and RPBE are single points on those structures. optB88-vdW is close kin to rev-vdW-DF2, so their agreement shows little. RPBE has no dispersion, so it binds large fragments too weakly, to the slab and to each other. A star marks what is adsorbed. Energies are electronic, with no zero-point energy unless they say so. PET-MAD ran with D3 dispersion. The slab is Mo32Si80, with its lowest 64 atoms held, in a cell of 1.65 nm² by 30 Å, with a dipole correction. Its k-mesh is 2×2 shifted for structures and 2×2 shifted for energies, which are extrapolated from a Gaussian smearing of 0.2 eV. Each energy had a search for lower electronic states. rev-vdW-DF2's also tested for a magnet, and the other methods have spin only where it found one. In a bond or a structure the slab's atoms are marked (s) and the layer's (l), and z is from the slab's highest atom under the layer alone. Atoms count as bonded within 1.22 times the sum of their covalent radii plus 0.1 Å, and hollows of different stacking aren't told apart. Wavenumbers are with the slab held still, so by the reduced mass the stretch of a bond to one of its atoms is too low, by up to about half where that atom is much the lighter. The layer is held still too, so the stretch of a heavy atom's bond to one of its light atoms can be several times too low. The layer's copies are spectators, and whatever the equation names is added to them. Every structure has that same count, which stay whole on the slab but are arranged anew, and its energy is taken against the layer alone, as its own search arranged it, which needn't be the lowest way. What is added can squeeze the spectators into the rest of a small cell, which can cost more than on a wide face at this coverage. Only a metal atom that is added, bare or in a complex, may bond to spectators, and not if one of its ligands is their like. Any other bond to one counts as another species, and so as another step. Whether such a layer would form, or last at a process's temperature, isn't tested here. Each reactant and product is at its lowest found, in a cell of its own with the whole layer. But MoH2Cp2* was sought by landing the free molecule, so a lower form may lie behind a barrier. A path may pass through such a form, and the values still count from the given one.", "the_layer_alone_in_rev-vdW-DF2": {"copies_by_their_bonds": {"C to 1 Si": 5}}, "search": "The learned potential PET-MAD began 32 scans, tried tops in 48 further arrangements of the spectators, and refined the lowest. DFT tried 3 of its lowest paths, and a lower one may exist. Moves between sites, of the spectators too, are taken to be faster than the step.", "known_errors": ["Against 15 barriers of small molecules on Ru, Rh, Ir and NiAl, derived from measurements (three are those of functionals that match molecular beams, one of them RPBE), the mean absolute error was 0.41 eV (46% of the mean size) in rev-vdW-DF2, 0.50 (55%) in r²SCAN+rVV10, 0.35 (39%) in optB88-vdW and 0.16 (18%) in RPBE. On average rev-vdW-DF2 put the 7 from the gas 0.56 eV (77%) too low, the 5 splittings on the surface 0.29 eV (31%) too low and the 3 recombinations 0.28 eV (22%) too high. In rev-vdW-DF2, 29 differences between them of over 0.2 eV (0.87 on average) were 58% off, and 86% had the right sign. So rev-vdW-DF2 missed our pass mark (0.2 eV and 25%, with differences under 50% off and 85% right in sign). RPBE met it. Trends between faces are barely tested. No measured case had a halogen, a precursor or a large ligand, or was on Mo or a silicide.", "In all 26 whole reactions that were checked against tabulated enthalpies (of metal halides, carbonyls and RuO₄), all four methods put the way from the gaseous precursor to the film too far uphill, by a mean 1.6 to 1.9 eV a molecule (47% to 57% of the mean size). Their spread doesn't show this error, and how it's shared among the steps is unknown.", "That check is of clean faces. Among spectators only two values were checked, water's binding among O on Ru and CO's barrier to burning among O on Rh (with 0.44 of a layer, against the measured 0.5), and the mean absolute error was 0.18 eV (20% of the mean size) in rev-vdW-DF2, 0.33 (37%) in r²SCAN+rVV10, 0.18 (21%) in optB88-vdW and 0.27 (30%) in RPBE. These are too few for a pass.", "A lower arrangement may exist. A fragment that is no step's reactant has seldom had such a start.", "Of 161 random states and tops on covered faces, a search twice as long from another seed found one lower by over 0.1 eV for 29 (18%), by 1.12 eV at most, and only a higher one for 25. It found one for 1 of the 2 that had none.", "In 14 random cases with no spin in the narrower cells, VASP's r²SCAN+rVV10 gave the saddles' heights over their two ends within 0.008 eV of this program's on average (1.0% of their mean size), and 0.04 eV at worst."], "outcome": "The top is a saddle that was converged on DFT's forces, with a negative curvature along its mode. DFT relaxations from its two sides gave the structures before and after it. Those could stop at 0.05 eV/Å, so either may be a shelf and no true minimum. It's the highest point of a path of several stages, not all of which DFT followed.", "top_above_the_reactants_eV": {"covered": {"r²SCAN+rVV10": 2.02, "RPBE": 1.77}, "clean": {"rev-vdW-DF2": 1.19, "r²SCAN+rVV10": 1.26, "optB88-vdW": 1.18, "RPBE": 1.19}}, "top_above_the_free_molecule_eV": {"covered": {"r²SCAN+rVV10": 0.93, "optB88-vdW": 0.72, "RPBE": 3.08, "signs": "agree"}, "clean": {"rev-vdW-DF2": -0.15, "r²SCAN+rVV10": -0.2, "optB88-vdW": -0.23, "RPBE": 1.09}}, "entrance": "PET-MAD pressed the molecule through the layer onto the slab and lifted it off in several ways, and DFT relaxed only the highest point of the lowest one or two, with the height of its centre held and springs that keep its bonds from stretching far, which can raise it. A point whose layer then moved by over 0.8 Å is passed over, so the easiest way in may be lower. It lay 5.8 Å from the slab, and at -0.24 eV against the free molecule in rev-vdW-DF2. So no clear barrier over the gas was seen, but the potential may hide one further in. The layer moved by up to 0.5 Å in that relaxation, so a point further in may lie higher.", "rates": {"about": "By transition-state theory, at kT/h over the highest in free energy of the top and the two sides, with no tunnelling, diffusion or count of equivalent paths. Where two fragments meet, a constant is per site, and is to be multiplied by both coverages. The adsorbate's atoms vibrate harmonically on a rigid slab, with imaginary modes and those under 50 cm⁻¹ raised to that, which understates the entropy of what is loosely bound. They leave out the layer's own vibrations and the entropy of its arrangements. The products apart have no energy here, so no rise to them is counted.", "°C": [200, 300, 400], "forward": {"rev-vdW-DF2_zero_point_change_to_the_top_eV": -0.15, "rev-vdW-DF2_prefactor_over_the_top_at_300_°C_per_s": "3.1e+13", "log10_rate_constant_per_s": {"rev-vdW-DF2": [-5.2, -1.8, 0.5], "r²SCAN+rVV10": [-6.6, -3.0, -0.4], "optB88-vdW": [-5.2, -1.8, 0.5], "RPBE": [-3.9, -0.8, 1.5], "range": [2.7, 2.2, 1.9], "range_without_RPBE": [1.4, 1.2, 0.9]}}, "from_the_gas": {"about": "Of an ideal gas that is trapped at every collision, and then either leaves or takes this step, on 15 sites a nm². It assumes a free way to where the path begins, which may be a ready hole in the layer, so the real chance may be orders of magnitude lower.", "collisions_per_site_and_s_at_10_Pa": [5300.0, 4900.0, 4500.0], "log10_chance_per_collision_if_the_way_in_is_free": {"rev-vdW-DF2": [-14.5, -12.6, -11.2], "r²SCAN+rVV10": [-13.9, -12.1, -10.8], "optB88-vdW": [-11.6, -10.2, -9.2], "RPBE": [-36.7, -30.9, -26.9], "range": [25.1, 20.7, 17.7], "range_without_RPBE": [2.9, 2.4, 2.0]}}}, "in_rev-vdW-DF2": {"apart": {"MoH2Cp2*": "H to 1 Si"}, "along_the_path": {"before": {"eV_against_the_top_on_the_structures_mesh": -1.24, "parting_Mo1–C6_Å": 2.36, "bonded": "Mo to 1 Mo and 2 Si; H to 1 Mo"}, "top": {"eV_against_the_top_on_the_structures_mesh": 0.0, "parting_Mo1–C6_Å": 3.83, "bonded": "Mo to 1 Mo and 2 Si; H to 1 Mo"}, "after": {"eV_against_the_top_on_the_structures_mesh": -0.34, "parting_Mo1–C6_Å": 5.39, "bonded": "Mo to 1 Mo and 2 Si; H to 1 Mo; H to 1 Si"}}, "at_the_top": {"bonds_to_the_slab_Å": {"Mo1–Si(s)": [2.37, 2.5], "Mo1–Mo(s)": [3.21], "H22–Mo(s)": [1.92]}, "own_bonds_Å": {"C2–C4": 1.39, "C4–C6": 1.44, "C6–C8": 1.42, "C2–C10": 1.44, "C8–C10": 1.4, "Mo1–C12": 2.32, "Mo1–C14": 2.37, "C12–C14": 1.42, "Mo1–C16": 2.35, "C14–C16": 1.42, "Mo1–C18": 2.29, "C16–C18": 1.43, "Mo1–C20": 2.27, "C12–C20": 1.43, "C18–C20": 1.44, "Mo1–H22": 1.88, "Mo1–H23": 1.7}, "bader_charge_e": -0.38, "bader_charges_e": {"Mo1": 0.82, "C2": -0.07, "C4": -0.07, "C6": -0.08, "C8": -0.07, "C10": -0.07, "C12": -0.1, "C14": -0.12, "C16": -0.13, "C18": -0.15, "C20": -0.14}, "work_function_eV": {"the_layer_alone": 4.54, "with_it": 4.74}, "moment_of_the_cell_μB": 0.3, "wavenumbers_cm-1": "11 45 58 76 87 105 128 130 136 150 168 207 326 358 372 494 555 570 579 582 596 615 667 678 688 716 737 778 812 812 823 831 843 847 891 909 942 947 986 989 993 1031 1043 1057 1071 1105 1123 1203 1227 1237 1242 1253 1333 1352 1393 1395 1410 1453 1848 3105 3107 3116 3118 3129 3129 3141 3164 3177 3182", "to_the_nearest_spectators_Å": ["H17–H(l) 2.00", "H13–H(l) 2.10", "H7–H(l) 2.11"], "structure_Å": "Mo1 0.00 0.00 1.60; C2 2.43 -1.26 5.61; H3 2.26 -2.21 6.11; C4 2.78 -1.07 4.28; H5 2.93 -1.84 3.53; C6 2.91 0.35 4.06; H7 3.22 0.82 3.14; C8 2.65 1.01 5.28; H9 2.69 2.09 5.44; C10 2.35 0.04 6.24; H11 2.13 0.21 7.29; C12 -0.44 -1.25 3.51; H13 0.19 -2.08 3.78; C14 -0.24 0.09 3.96; H15 0.55 0.43 4.62; C16 -1.24 0.91 3.38; H17 -1.36 1.97 3.58; C18 -2.08 0.08 2.57; H19 -3.00 0.38 2.08; C20 -1.57 -1.27 2.64; H21 -2.00 -2.14 2.15; H22 0.14 1.66 0.74; H23 1.00 -1.38 1.58; Mo(s) 0.16 1.59 -1.18; Si(s) 1.17 -0.81 -0.45; Si(s) -1.59 -0.15 -0.15; H(l) -2.53 3.18 2.49; H(l) -0.97 -3.82 3.97; H(l) 4.16 -0.79 2.16"}}, "notes": ["MoH2Cp2* is bound differently on the clean face (Mo to 1 Si; H to 1 Si), so the two faces' values are of unlike states.", "On the clean face, the reactants are still whole on both sides of the saddle, so it only changes how they're bound. ", "In RPBE the reactant lies above the free molecule at this structure, so barriers and rates from that state mean little there."], "doubts": ["Some of these results are doubtful; see the notes after them."], "notes_on_the_results": {"doubts": ["In rev-vdW-DF2 1 of 4 starts of MoH2Cp2* on the clean face didn't stay as they were. The lowest of those became MoHCp2* + H*, 0.60 eV below the given state, which may be short-lived.", "On a rigid slab the saddle has no imaginary mode, so its lowest one is left out of the rates."]}, "run_times": ["a search for a fragment's layers with the learned potential PET-MAD (212 atoms): 7,600 s on 16 vCPUs (AMD EPYC).", "anneals by molecular dynamics, and relaxations with a learned potential, and not DFT (162 atoms): 131 s on one shared H100.", "relaxations with a learned potential, and not DFT (162 atoms): 3 s on one shared H100.", "rev-vdW-DF2 relaxation of a slab in our DFT code, 5 runs (162 atoms): 336 to 548 s each on 16 vCPUs (AMD EPYC, Intel Xeon).", "rev-vdW-DF2 single point on a slab in our DFT code, with a search for lower electronic states, 4 runs (162 to 185 atoms): 126 to 1,001 s each on 16 vCPUs (AMD EPYC, Intel Xeon).", "a search for a fragment's poses with the learned potential PET-MAD (135 atoms): 1,533 s on 16 vCPUs (AMD EPYC).", "a search for a step's saddles with the learned potential PET-MAD, 2 runs (135 to 185 atoms): 5,154 to 5,714 s each on 16 vCPUs (Intel Xeon).", "a search for a fragment's poses among spectators with the learned potential PET-MAD (185 atoms): 2,277 s on 16 vCPUs (AMD EPYC).", "rev-vdW-DF2 search for a saddle and its ends in our DFT code, with the learned potential PET-MAD choosing the steps (185 atoms): 8,190 s on 16 vCPUs (Intel Xeon).", "r²SCAN+rVV10 single point on a slab in our DFT code, with a search for lower electronic states, 2 runs (162 to 185 atoms): 130 to 488 s each on 16 vCPUs (AMD EPYC).", "optB88-vdW single point on a slab in our DFT code, with a search for lower electronic states, 2 runs (162 to 185 atoms): 120 to 396 s each on 16 vCPUs (AMD EPYC, Intel Xeon).", "RPBE single point on a slab in our DFT code, with a search for lower electronic states, 2 runs (162 to 185 atoms): 34 to 767 s each on 16 vCPUs (AMD EPYC, Intel Xeon).", "rev-vdW-DF2 force constants of an adsorbate by finite differences in our DFT code, 4 runs (185 atoms): 1,057 to 2,302 s each on 16 vCPUs (AMD EPYC, Intel Xeon)."]}